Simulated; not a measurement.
{"formula": "Cs2SnI6", "space_group": "Fm-3m", "property": "relaxed structure and ground state", "method": {"name": "r²SCANh", "program": "dft", "in_general": "The crystal is relaxed with density functional theory in a plane-wave PAW code, using r²SCANh, a hybrid of r²SCAN with a tenth of exact exchange, with spin. DFT starts from a learned potential's guess (PET-MAD or PET-OMat) where that lies near the starting structure, and from the starting structure too where the guess goes far. A few collinear magnetic orders are tried wherever a moment survives, and the relaxation keeps the starting symmetry unless such an order lowers it. All this is at 0 K, for perfectly ordered crystals, without zero-point energy, spin–orbit coupling, a Hubbard U or long-range dispersion forces. Here r²SCAN relaxes each crystal first and searches its magnetic orders. r²SCANh then relaxes it again on a coarser k-mesh, and its energy is corrected to the usual mesh by the change that r²SCAN shows between the two. That leaves an error of about 2 meV per atom in an insulator, and up to 20 in a metal. Where both functionals give a crystal no moments and a gap of over 0.15 eV, and r²SCAN shows that the coarser mesh displaces its structure, that is corrected in the same way.", "caveats": ["Spin–orbit coupling, which is left out, may narrow this gap. In our tests on 207 iodides, pooled over methods from PBE and r²SCAN to hybrids and G₀W₀, it took 0.2 eV off the gap in the median, and up to 0.5."]}, "values": {"volume_Å3_per_atom": 45.93, "density_g_per_cm3": 4.6, "formation_energy_eV_per_atom": -1.098, "band_gap_eV": 1.03, "least_direct_gap_eV": 1.03, "magnetic_order": "none"}, "structure": {"cell": {"a": 11.825}, "sites": [["Cs", "8c", 0.25, 0.25, 0.25], ["Sn", "4a", 0, 0, 0], ["I", "24e", 0.2429, 0, 0]], "relaxed_in": "r²SCANh", "starting_structure": "a measured one from the Crystallography Open Database", "before_relaxation": {"space_group": "Fm-3m", "cell": {"a": 11.628}, "sites": [["Cs", "8c", 0.25, 0.25, 0.25], ["Sn", "4a", 0, 0, 0], ["I", "24e", 0.2454, 0, 0]]}}, "measured": ["Measured at an unlisted temperature: a = 11.628 Å (Stoumpos et al., Inorganic Chemistry, 2013; COD 4335642). The relaxed volume is 5.2% larger. In the measured cell, the relaxed fractional coordinates put every atom within 0.03 Å of its measured place."], "notes_on_the_results": {"notes": ["Relaxed Cs₂SnI₆: space group Fm-3m, 9 atoms in the primitive cell, 45.93 Å³ per atom, 4.60 g/cm³", "Neighbours: Cs has 12 I at 4.18 Å [CsI₁₂ cuboctahedron]. Sn has 6 I at 2.87 Å [SnI₆ octahedron]. I has 1 Sn at 2.87 Å and 4 Cs at 4.18 Å.", "Formation energy: −1.098 eV per atom, from bcc Cs (space group Im-3m), grey Sn (space group Fd-3m) and solid I₂ (space group Cmce).", "Magnetism: no moments.", "r²SCAN had relaxed the crystal to 46.10 Å³ per atom.", "Band gap (r²SCANh): 1.03 eV, direct, at Γ. Spin–orbit coupling, which is left out, may narrow this gap. In our tests on 207 iodides, pooled over methods from PBE and r²SCAN to hybrids and G₀W₀, it took 0.2 eV off the gap in the median, and up to 0.5. On this structure r²SCAN's gap is 0.52 eV, and direct."]}, "run_times": {"this_calculation": ["r²SCAN single point, 3 runs (9 atoms): from 5 s (3×3×3 k-mesh) to 9 s (3×3×3 k-mesh, spin-polarised) on 4 vCPUs (Intel Xeon), summing to 21 s.", "r²SCAN relaxation, 2 runs (9 atoms): 12 s (5×5×5 k-mesh, 2 steps) and 16 s (4×4×4 k-mesh, 6 steps) on 4 vCPUs (Intel Xeon).", "r²SCANh relaxation (9 atoms, 3×3×3 k-mesh, 4 steps): 45 s on 16 vCPUs (AMD EPYC).", "r²SCAN single point with band energies, 2 runs (9 atoms, 4×4×4 k-mesh): 6 s (bands at 2 k-points) and 12 s (bands at 32 k-points) on 4 vCPUs (Intel Xeon).", "r²SCANh single point (9 atoms, 4×4×4 k-mesh): 32 s on 16 vCPUs (AMD EPYC).", "Together these used 25 vCPU-minutes."]}}